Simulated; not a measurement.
{"material": "amorphous Si₅₇B₃₃Al₁₀ oxynitride with 16% N", "nominal_atomic_percent": {"Al": 3.77, "B": 12.44, "N": 9.97, "O": 52.34, "Si": 21.49}, "how_its_cells_were_made": "The learned potential PET-MAD-S 1.6 cooled 6 melts of about 100 atoms (starting temperature 4000 to 4400 K) at 110 to 120 K/ps, with its pressure corrected to DFT's, to 45% of their starting temperature, and then to 300 K in a few ps. VASP, in r²SCAN+rVV10 without spin, then relaxed each glass's atoms and volume at 0 K. Springs kept the hot anions from pairing. So fast a quench leaves more disorder than a real glass has, and the composition may really crystallise or unmix.", "caution": "Some of these results are doubtful; see the notes after them.", "cells": 6, "density": {"method": "The volume that VASP's r²SCAN+rVV10 gave after the learned potential's quench.", "known_error": "It was 4% from the measured density (root mean square) in 45 oxide glasses and dense films.", "caution": "Some of these results are doubtful; see the notes after them.", "g_per_cm3": 2.16, "notes_on_the_results": {"caution": ["In cell 2, 10% of the volume lies over 2.2 Å from any atom, where another cell of this glass has 3%. Such holes can put the density, the conductivity and the dielectric constants far under a dense film's."]}}, "thermal_conductivity": {"method": "Calculated by the harmonic theory of Allen and Feldman, in r²SCAN+rVV10 without spin, by our plane-wave PAW DFT code. That relaxed each cell's atoms again at its volume, to 0.003 eV/Å, and found its force constants by perturbation theory, at 500 eV and Γ. They were interpolated to 4×4×4 wavevectors, with the long-ranged forces of the Born charges. A mode's diffusivity sums its couplings to the others by the heat flux, and we gave that sum's delta function a Gaussian's standard deviation of 1.7 to 1.8 meV, which is four spacings of the lower half of the modes. The modes have Bose–Einstein statistics, and the structure is frozen at every temperature. Anharmonicity, the long free paths of sound waves, any electrons' heat and a film's interfaces are left out.", "known_error": "It usually reads low, and it failed its check on films. For about 55 bulk oxide glasses at room temperature, it gave a median 0.8 of the measured value, and 0.65 to 1.1 for eight in ten. About a quarter of those were measured as diffusivities, which we multiplied by our own heat capacities. For 19 oxide and nitride films the median was 0.8 too, but that range was 0.5 to 1.6, and it predicted the changes between one laboratory's films no better than assuming none. In–Zn and In–Ga–Zn oxides read 0.45 to 0.75, and no oxide of Hf or Zr could be checked. Other temperatures are nearly unchecked, and the cold values can be much lower still, as Si₃N₄'s was at 100 K.", "numerical_tests": "In tests on three to fourteen oxide cells each, other k-points, a higher cutoff or HSE06 moved the value at 300 K by under 2%. Twice the atoms moved Al₂O₃'s by 2%, and SiO₂'s by −1 ± 8%. VASP's force constants, with our own sum, agreed within 3% in two cells.", "at_300_k_w_per_m_k": 0.78, "its_standard_error_over_the_cells": 0.04, "by_cell_at_300_k_w_per_m_k": {"1": 0.69, "2": 0.741, "3": 0.789, "4": 0.769, "5": 0.96, "6": 0.731}, "thermal_diffusivity_at_300_k_mm2_per_s": 0.468, "by_temperature_w_per_m_k": {"100 K": 0.366, "150 K": 0.519, "200 K": 0.632, "250 K": 0.715, "300 K": 0.78, "400 K": 0.871, "500 K": 0.929, "600 K": 0.969}}, "minimum_thermal_conductivity": {"method": "Cahill and Pohl's formula, for comparison, with the speeds of sound from Voigt's averages of VASP's r²SCAN+rVV10 elastic constants. For those a learned potential proposed how the ions follow a strain.", "known_error": "For about 75 oxides and nitrides, the value at 300 K was a median 1.0 times the measured one, and 0.7 to 1.6 for eight in ten. Such cells' Young's moduli average about a fifth under the measured ones, so the speeds are probably a tenth low.", "longitudinal_and_transverse_speeds_km_per_s": [6.05, 3.41], "at_300_k_w_per_m_k": 1.1, "at_high_temperature_w_per_m_k": 1.2}, "thermodynamics": {"method": "Our harmonic sums over the same r²SCAN+rVV10 modes of our DFT code, at constant volume.", "known_error": "They weren't checked against measurements. They leave out anharmonicity, expansion, the glass transition and the configurational entropy.", "heat_capacity_j_per_g_k": {"100 K": 0.263, "150 K": 0.417, "200 K": 0.552, "250 K": 0.67, "300 K": 0.77, "400 K": 0.928, "500 K": 1.04, "600 K": 1.12}, "vibrational_entropy_at_300_k_j_per_k_and_mole_of_atoms": 13.0, "zero_point_energy_mev_per_atom": 113.0}, "vibrations": {"method": "Our sums over the same harmonic r²SCAN+rVV10 modes and Allen–Feldman diffusivities of our DFT code, with the cells pooled. A participation ratio is 1 where all atoms share a mode's energy equally.", "known_error": "They weren't checked against measurements. In four cells of various glasses, VASP's wavenumbers agreed within about 5 cm⁻¹ (root mean square). So small a cell describes the lowest band poorly, and overstates a localised mode's participation ratio.", "columns": ["per cent of the modes", "their mean diffusivity in mm²/s", "per cent of the conductivity at 300 K", "their mean participation ratio at Γ", "per cent of the infrared intensity at Γ, by the Born charges of every cell"], "by_wavenumber_per_cm": {"0 to 100": [5.4, 0.845, 17.0, 0.41, 0.0], "100 to 200": [10.6, 0.646, 24.9, 0.44, 0.2], "200 to 300": [11.1, 0.529, 19.9, 0.44, 0.9], "300 to 400": [11.2, 0.46, 15.6, 0.46, 3.1], "400 to 500": [10.0, 0.345, 9.1, 0.41, 5.4], "500 to 600": [6.6, 0.281, 4.1, 0.36, 3.5], "600 to 700": [7.6, 0.259, 3.5, 0.28, 3.8], "700 to 800": [6.6, 0.263, 2.5, 0.3, 5.4], "800 to 900": [5.9, 0.172, 1.2, 0.24, 7.5], "900 to 1000": [5.1, 0.114, 0.5, 0.15, 9.6], "1000 to 1100": [6.7, 0.18, 0.8, 0.16, 21.2], "1100 to 1200": [5.0, 0.202, 0.5, 0.14, 11.0], "1200 to 1300": [2.8, 0.17, 0.2, 0.1, 9.3], "1300 to 1400": [2.4, 0.231, 0.1, 0.08, 8.7], "1400 to 1500": [1.9, 0.177, 0.1, 0.07, 5.7], "1500 to 1600": [0.5, 0.088, 0.0, 0.04, 1.8], "1600 to 1700": [0.1, 0.008, 0.0, 0.03, 0.2], "1900 to 2000": [0.2, 0.043, 0.0, 0.02, 1.7], "2000 to 2100": [0.1, 0.071, 0.0, 0.02, 0.8]}}, "dielectric_response": {"method": "Perturbation theory in r²SCAN+rVV10 by our DFT code, on a shifted 2×2×2 mesh, with the ions' part from the harmonic modes at Γ. One soft mode can dominate that part in a cell, so these are medians over every cell.", "known_error": "These weren't themselves checked against measurements. In 356 oxide cells both constants were a median 2% above those of a method in VASP, whose static constant erred by about 25% against measured oxides. That one was 1.6 to 1.8 times too high for five of nine films with much La or Zr, and only 0.4 to 0.6 of the four highest measured constants, those of Nb₂O₅, SrTa₂O₆, LaLuO₃ and a bismuth borate.", "electronic_dielectric_constant": 2.31, "static_dielectric_constant": 4.13, "mean_born_charges_e": {"Al": 2.64, "B": 2.12, "N": -1.91, "O": -1.62, "Si": 3.15}}, "notes_on_the_results": {"caution": ["In these cells, as last relaxed in r²SCAN+rVV10 by our DFT code, boron has only two neighbours within 2 Å at 6 of 74 sites. The learned potential's fast quench often leaves such atoms, which a real glass needn't have. In r²SCAN+rVV10, cells with them typically have a harmonic mode at 1,800 to 2,100 cm⁻¹, which cells without them lack."]}, "run_times": ["r²SCAN+rVV10 relaxation, perturbation theory with a field and Allen–Feldman sums in our DFT code, 6 runs (98 to 101 atoms): 323 to 711 s each on 16 vCPUs (AMD EPYC)."]}